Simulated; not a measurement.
{"formula": "NH4(VO)2(C3H5N2)F6", "space_group": "P222_1", "property": "a calculation that gave no result", "of": {"calculation": "magnetocrystalline anisotropy", "settings": {"functional": "r2SCAN", "self-consistent": false}}, "method": {"name": "magnetocrystalline anisotropy, for the crystal as relaxed in r²SCAN+U+rVV10 (U = 1 eV on V)", "program": "dft"}, "notes": ["The remaining notes are on the crystal's structure and ground state.", "r²SCAN+U+rVV10 can choose the wrong magnetic order, or give one to a crystal that really has none.", "A U can give moments to a compound with one d electron that really has none, as it does the metal SrVO₃, and VO₂, whose ions really pair."], "structure": {"cell": {"a": 3.84, "b": 6.513, "c": 19.643}, "sites": [["V", "4e", 0.4289, 0.4347, 0.0821], ["C", "2c", 0, 0.1993, 0.25], ["C", "4e", 0.1011, 0.1239, 0.7216], ["O", "4e", 0.4337, 0.4825, 0.8417], ["N", "2a", 0.939, 0, 0], ["N", "4e", 0.1598, 0.0782, 0.2948], ["H", "2c", 0, 0.3645, 0.25], ["H", "4e", 0.096, 0.0424, 0.04], ["H", "4e", 0.2133, 0.2481, 0.6927], ["H", "4e", 0.2162, 0.1218, 0.5132], ["H", "4e", 0.3097, 0.1242, 0.3353], ["F", "4e", 0.0701, 0.4121, 0.4331], ["F", "4e", 0.4286, 0.144, 0.096], ["F", "4e", 0.435, 0.3219, 0.9744]], "relaxed_in": "r²SCAN+U+rVV10 (U = 1 eV on V)", "starting_structure": "a measured one from the Crystallography Open Database"}, "ground_state": {"method": "r²SCAN+U+rVV10", "program": "dft", "energy_above_hull_meV_per_atom": 105, "magnetic_order": "antiferromagnetic"}, "notes_on_the_results": {"notes": ["The anisotropy is not settled, since the spins' response to spin–orbit coupling could not be solved in second variation. Self-consistent runs, which don't need that response, weren't made."]}, "run_times": {"this_calculation": ["r²SCAN single point with force-theorem magnetic anisotropy, stopped by an error (100 atoms, 12 k-points, spin-polarised): 5.6 min on 16 vCPUs (AMD EPYC).", "r²SCAN single point (100 atoms, 12 k-points, spin-polarised): 58 s on 16 vCPUs (AMD EPYC).", "pymatgen, Ewald sums of magnetic dipoles: 1 s on 4 vCPUs (AMD EPYC).", "Together these used 1.8 vCPU-hours."]}}